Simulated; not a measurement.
{"formula": "Rh3Pd2Pt4", "space_group": "C2/m", "property": "electric field gradients and quadrupole couplings", "method": {"name": "r²SCAN", "program": "our DFT code", "known_error": "These runs use our DFT code's usual PAW data, as the ground state did."}, "notes": ["The gradients are for atoms at rest. Vzz is the tensor's principal value of largest size. A coupling is the size of eQVzz/h, for the isotope's tabulated quadrupole moment Q (Stone, IAEA, INDC(NDS)-0833, 2021). A site's number counts its element's sites in the structure's order.", "Spin–orbit coupling is left out, which can move the gradients at and beside Pt. In our tests it moved some heavy elements' by next to nothing, and Bi's in Bi₂Se₃ by over half.", "The gradients are those of the magnetic state, whose order, uneven filling of the orbitals or slight distortion can give a site a gradient or an asymmetry that the structure's symmetry forbids. Where it makes a site's atoms differ, the largest is given. An NQR line leaves out the hyperfine field of that order, which would split it.", "The remaining notes are on the crystal's structure and ground state.", "The magnetic orders were compared without spin–orbit coupling, which is strong on Rh, and can change which is lowest.", "r²SCAN can give a metal moments that are too large, or that the real one lacks, and can choose the wrong order."], "caution": "Some of these results are doubtful; see the notes after them.", "values": {"sites": {"Rh1": {"Vzz_1e21_V_per_m2": -0.48, "asymmetry": 0.63}, "Rh2": {"Vzz_1e21_V_per_m2": 0.26, "asymmetry": 0.63}, "Pd": {"Vzz_1e21_V_per_m2": -0.35, "asymmetry": 0.21, "isotope": "105Pd", "quadrupole_coupling_size_MHz": 5.55, "highest_NQR_line_MHz": 1.65}, "Pt1": {"Vzz_1e21_V_per_m2": -1.2, "asymmetry": 0.91, "Vzz_axis": "at 46° to its shortest bond (to Pd)"}, "Pt2": {"Vzz_1e21_V_per_m2": -1.9, "asymmetry": 0.25, "Vzz_axis": "along its bonds to Pd and Pt"}}}, "structure": {"cell": {"a": 11.71, "b": 3.896, "c": 6.153, "beta": 108.4}, "sites": [["Rh", "2a", 0, 0, 0], ["Rh", "4i", 0.1095, 0, 0.6651], ["Pd", "4i", 0.3349, 0, 0.9988], ["Pt", "4i", 0.2231, 0, 0.3328], ["Pt", "4i", 0.4466, 0, 0.6664]], "relaxed_in": "r²SCAN", "starting_structure": "a calculated one from the Alexandria database"}, "ground_state": {"method": "r²SCAN", "program": "our DFT code", "energy_above_hull_meV_per_atom": 31, "magnetic_order": "ferromagnetic"}, "notes_on_the_results": {"notes": ["At Pt1, a coarser mesh of k-points changes the gradient by 5%.", "By Löwdin's projections in our DFT code, Pt1's d orbitals hold 8.93 electrons, and dxy + dx²−y² − (dxz + dyz)/2 − dz² is −0.02, with z along the axis of Vzz; Pt2's d orbitals hold 8.90 electrons, and dxy + dx²−y² − (dxz + dyz)/2 − dz² is −0.03, with z along the axis of Vzz. These counts move charge from anions to cations, so they compare only between sites with like neighbours, and to about 0.03 electron. A positive imbalance makes Vzz more positive, but uneven p orbitals, which aren't counted, often outweigh it.", "The gradient at Pd, Pt1 and Pt2 is what is left of large parts that cancel. In our repeats of gradients over 0.3 × 10²¹ V/m² that passed our other checks, our DFT code's and VASP's sizes differed by over a quarter at 3 of 36 sites of Pd.", "At Rh1, Rh2 and Pd, a coarser mesh of k-points may change the gradient by up to a quarter, or by 0.04 × 10²¹ V/m² where it is small.", "We haven't compared a gradient at Pt1 and Pt2 with measurement, so the known error doesn't cover it.", "Where the asymmetry is near 1, Vzz's sign and axis say little."]}, "run_times": {"this_property": ["Our DFT code, r²SCAN single point with electric field gradients (9 atoms, 3,240 k-points, spin-polarised): 4.4 min on 16 vCPUs (Intel Xeon).", "Our DFT code, r²SCAN single point with electric field gradients on a coarser k-mesh as a check (9 atoms, 1,617 k-points, spin-polarised): 93 s on 16 vCPUs (Intel Xeon).", "Our DFT code, r²SCAN single point (9 atoms, 720 k-points, spin-polarised): 61 s on 16 vCPUs (AMD EPYC).", "Together these used 1.9 vCPU-hours."]}}